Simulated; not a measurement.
{"formula": "VWO4", "space_group": "Cmmm", "property": "surface energy and work function", "of": {"face": "(1 1 0)", "terminations": ["O, with W at 0.98 Å beneath it as cut", "O, with V at 0.99 Å beneath it as cut"]}, "method": {"name": "r²SCAN on a slab", "program": "dft", "known_error": "In our r²SCAN tests on four faces of Fe and Ni, work functions were 0.25 to 1.0 eV too low, and Fe's mean surface energy matched measurement; other magnets' are untested."}, "notes": ["The slab was started in the crystal's magnetic order, and no other was tried at the face.", "The surface stress is rough: in our test on one face of a metal, it went from 0.8 to 1.9 N/m with the mesh and the thickness.", "The moments are sizes, for each element's outermost atoms, however deep those lie. Each is within a sphere whose radius is about 0.4 of its atom's shortest bond, so a change in that bond at the face changes the value by that alone.", "The cut breaks 7.4 V–O (1.99 Å) and 7.4 W–O (1.91 Å) bonds per nm², for the two new faces together.", "The slab's two sides differ, so its energy and stress are their means, and any pair of numbers is in the order of the terminations.", "In r²SCAN+U (U = 1 eV on V and 3 eV on W) the crystal has a gap of 0.27 eV. Here it's relaxed and cut without the U, which our slabs keep only for closed shells, or for magnets with a clear gap. The slab's d or f electrons may still have settled in other orbitals than the crystal's, which isn't checked directly.", "The slab's atoms weren't shaken in DFT, so any distortion that orders the orbitals at the face may have been missed. In our tests with a U on six faces whose ions have a choice of orbitals, shaking lowered two surface energies, by 12 and 23%.", "The slab is bare and stoichiometric. A learned potential (PET-OMat) chose its cut and starting positions, from which r²SCAN relaxed it, with its middle held. A reconstruction may have been missed, and no other thickness was tried.", "The values leave out spin–orbit coupling.", "The remaining notes are on the crystal's structure and ground state.", "Without a U, r²SCAN can turn an insulating oxide or halide with moments into a metal.", "r²SCAN can give a metal moments that are too large, or that the real one lacks, and can choose the wrong order."], "caution": "The crystal's structure or ground state is in some doubt; see the notes after the results.", "values": {"mean_surface_energy_J_per_m2": 1.32, "work_function_eV": [5.63, 5.38], "mean_tensile_surface_stress_averaged_over_directions_N_per_m": -0.6, "outer_atoms_move_out_from_slab_middle_A": [{"O": 0.18}, {"O": -0.04}], "moment_within_spheres_of_topmost_atoms_μB": [{"V": 1.64}, {"V": 1.06}], "their_moment_within_spheres_in_the_crystal_μB": [{"V": 1.5}, {"V": 1.5}]}, "structure": {"cell": {"a": 6.582, "b": 6.794, "c": 2.857}, "sites": [["V", "2a", 0, 0, 0], ["W", "2c", 0.5, 0, 0.5], ["O", "4h", 0.2096, 0, 0.5], ["O", "4i", 0, 0.2936, 0]], "relaxed_in": "r²SCAN", "starting_structure": "a guess, made by putting other elements into another crystal's structure, and relaxing or resizing it with learned potentials", "slab": {"atoms": 18, "thickness_A": 14.2, "surface_cell": {"a": 2.86, "b": 4.73, "gamma": 90.0}}}, "ground_state": {"method": "r²SCAN", "program": "dft", "energy_above_hull_meV_per_atom": 38, "magnetic_order": "ferromagnetic", "kind_of_order_is_decided_in_this_method": false}, "notes_on_the_results": {"notes": ["Another cut of this face gives 1.64 J/m².", "The remaining notes are on the crystal's structure and ground state.", "The crystal lies 38 meV per atom above another structure of this formula, one from our own calculations in space group C2/m.", "The magnetic order is undecided, since the lowest states are too close to rank with confidence."]}, "run_times": {"this_property": ["The learned potential PET-OMat, first guess at the structure, which DFT may not use (6 atoms): 17 s on 4 vCPUs (AMD EPYC).", "The learned potential PET-OMat, screening and relaxations of candidate slabs, 3 runs (at most 96 atoms): from 39 s (1 face) to 3.5 min (13 faces) on 16 vCPUs, summing to 5.2 min.", "r²SCAN relaxation in a fixed cell, 4 runs (spin-polarised, cell with vacuum): from 36 s (18 atoms, 104 k-points, 6 steps) to 5.5 min (48 atoms, 42 k-points, 14 steps) on 16 vCPUs (AMD EPYC), summing to 9.5 min.", "r²SCAN single point, 8 runs (spin-polarised): from 19 s (6 atoms, 3,192 k-points) to 2.5 min (48 atoms, 80 k-points, cell with vacuum) on 16 vCPUs, summing to 7.2 min.", "Together these used 5.9 vCPU-hours.", "These runs were for 4 cuts of its faces together."]}}